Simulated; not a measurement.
{"formula": "Ac2SiBr2", "space_group": "P-3m1", "property": "relaxed structure and formation energy", "method": {"name": "r²SCAN+rVV10", "program": "dft", "known_error": "On layered crystals in our tests, it missed measured formation enthalpies by 0.08 eV per atom and volumes by 1.9% on average."}, "notes": ["The values with spin–orbit coupling rest on a further run, with no atom moved. All the others leave it out.", "The hull is built from a list of measured and predicted phases of these elements, in the same method. Most of those were relaxed by a learned potential and then loosely by DFT, which in a few left the potential's cell as it was.", "The formation energy is relative to fcc Ac, diamond Si and solid Br₂.", "Our list of phases has no other structure of this formula, so none was compared.", "Actinium has no stable isotope, so this crystal is radioactive."], "caution": "Some of these results are doubtful; see the notes after them.", "values": {"formation_energy_eV_per_atom": -1.604, "energy_above_hull_meV_per_atom": 0, "cohesive_energy_eV_per_atom": 4.7, "band_gap_eV": 0.62, "gap_is_direct": false, "least_direct_gap_eV": 0.63, "density_g_per_cm3": 5.91, "volume_Å3_per_atom": 36.07, "magnetic_order": "none", "formation_energy_with_spin_orbit_eV_per_atom": -1.598, "band_gap_with_spin_orbit_eV": 0.55, "least_direct_gap_with_spin_orbit_eV": 0.55, "dimensions_of_bonding": 2, "is_polar": false, "nearest_neighbours_Å": {"Ac–Si": 3.18, "Ac–Br": 3.2}, "neighbours": {"Ac": "3 Si at 3.18 Å and 3 Br at 3.20 Å", "Si": "6 Ac at 3.18 Å [octahedron, angles 87 to 93°]", "Br": "3 Ac at 3.20 Å"}, "lowest_mixture_of_other_formulas": [{"formula": "Ac2SiBr", "space_group": "R-3m", "share_of_atoms": 0.5, "formation_energy_eV_per_atom": -1.257, "structure_is_from": "Alexandria"}, {"formula": "AcBr3", "space_group": "P6_3/m", "share_of_atoms": 0.3, "formation_energy_eV_per_atom": -2.394, "structure_is_from": "the Materials Project"}, {"formula": "Ac3Si3Br2", "space_group": "C2/m", "share_of_atoms": 0.2, "formation_energy_eV_per_atom": -1.288, "structure_is_by_analogy": true}], "energy_above_that_mixture_meV_per_atom": 0}, "structure": {"cell": {"a": 4.62, "c": 9.758}, "sites": [["Ac", "2d", "1/3", "2/3", 0.1782], ["Si", "1a", 0, 0, 0], ["Br", "2d", "1/3", "2/3", 0.6403]], "relaxed_in": "r²SCAN+rVV10", "before_relaxation": {"source": "a calculated one from the Alexandria database", "space_group": "C2/m", "cell": {"a": 7.984, "b": 4.608, "c": 10.75, "beta": 90.54}, "sites": [["Ac", "4i", 0.3311, 0, 0.8377], ["Si", "2a", 0, 0, 0], ["Br", "4i", 0.3377, 0, 0.331]]}}, "notes_on_the_results": {"notes": ["DFT reaches this structure both by itself and after a learned potential has taken the relaxation's first steps. No distortion of lower symmetry was looked for, except any that an order of spins or orbitals brings, so the crystal may be unstable against one.", "With a gap as narrow as this crystal's, r²SCAN+rVV10 can put the wrong valley lowest, as it does in Ge.", "The crystal's relaxation began in space group C2/m with 5 atoms in the primitive cell, and ended within 0.03 Å of the higher symmetry of space group P-3m1.", "Through its 3 Br, Ac shares corners with 6 Ac (Ac–Br–Ac 92°). That count leaves out Si.", "The strongest bonds, judged by their lengths, form layers, and the shortest contact between those is Br–Br at 3.82 Å.", "No moments survive from a start with parallel spins.", "The band gap is indirect, from L to M. The least direct gap lies at M.", "At its size, the gap in r²SCAN+rVV10 is typically 20 to 40% too narrow, by our tests, and can be under half the real one."]}, "run_times": {"relaxation_and_ground_state": ["The learned potential PET-MAD, first guess at the structure, which DFT may not use (5 atoms): 13 s on 4 vCPUs (AMD EPYC).", "r²SCAN+rVV10 single point, 5 runs (5 atoms): from 18 s (64 k-points) to 36 s (50 k-points, spin-polarised) on 4 vCPUs, summing to 2.5 min.", "r²SCAN+rVV10 relaxation, 2 runs (5 atoms): 27 s (192 k-points, 5 steps) and 76 s (120 k-points, 13 steps) on 16 vCPUs (AMD EPYC).", "r²SCAN+rVV10 relaxation, 2 runs (5 atoms, 50 k-points): 52 s (5 steps) and 61 s (6 steps) on 4 vCPUs.", "r²SCAN+rVV10 single point with band energies (5 atoms, 120 k-points, bands at 219 k-points): 10 s on 16 vCPUs (AMD EPYC).", "r²SCAN+rVV10 single point with band energies, 2 runs (5 atoms, 120 k-points): 12 s (bands at 30 k-points) and 19 s (bands at 51 k-points) on 4 vCPUs (AMD EPYC).", "r²SCAN+rVV10+SOC single point with band energies (5 atoms, 64 k-points, bands at 10 k-points): 22 s on 16 vCPUs (AMD EPYC).", "Together these used 56 vCPU-minutes."]}}